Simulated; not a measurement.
{"formula": "AgNiF4", "space_group": "Cmmm", "property": "plasma frequency and Fermi velocity", "method": {"name": "r²SCAN+U (U = 2.4 eV on Ni)", "program": "The DFT code and BoltzTraP2 26.3.1", "known_error": "In our tests on 28 metals, its plasma frequencies missed the measured ones by 13% in the median and were mostly too high, most of all in the magnets Fe and FeSn, at 1.7 and 2.6 times the measured."}, "notes": ["BoltzTraP2 interpolated the bands from 427 irreducible k-points. The sums over the Fermi surface are at 300 K, without spin–orbit coupling. The plasma frequency is Drude's, unscreened. All electrons are taken to have one mean free path λ, which isn't calculated. Correlations that make electrons heavier are left out.", "These figures depend on the U, and this method can leave a real Mott insulator metallic.", "These are the figures of the magnetic order that is given, and can change much with that order.", "The remaining notes are on the crystal's structure and ground state.", "r²SCAN+U can choose the wrong magnetic order, or give one to a crystal that really has none."], "caution": "Some of these results are doubtful; see the notes after them.", "values": {"plasma_frequency_eV": 1.21, "rms_fermi_velocity_1e5_m_per_s": 2.06, "resistivity_times_mean_free_path_1e-16_ohm_m2": 71.4, "lowest_plasma_frequency_eV": 1.05, "highest_plasma_frequency_eV": 1.47, "resistivity_times_mean_free_path_along_best_axis_1e-16_ohm_m2": 49.5, "resistivity_times_mean_free_path_along_worst_axis_1e-16_ohm_m2": 107, "spin_polarisation_of_current_percent": 100}, "structure": {"cell": {"a": 6.764, "b": 7.072, "c": 3.21}, "sites": [["Ag", "2a", 0, 0, 0], ["Ni", "2c", 0.5, 0, 0.5], ["F", "4g", 0.3119, 0, 0], ["F", "4j", 0, 0.2279, 0.5]], "relaxed_in": "r²SCAN+U (U = 2.4 eV on Ni)", "starting_structure": "a calculated one from the Open Quantum Materials Database"}, "ground_state": {"method": "r²SCAN+U", "program": "dft", "energy_above_hull_meV_per_atom": 68, "magnetic_order": "ferrimagnetic"}, "notes_on_the_results": {"notes": ["The plasma frequency is 1.47 eV along b, 1.07 along c and 1.05 along a, with a root mean square of 1.21.", "The resistivity times λ is 49.5 × 10⁻¹⁶ Ω m² along b, 80.3 along c and 107 along a, with a harmonic mean of 71.4.", "The mean plasma frequency is 1.21 eV for the majority spin and 0.00 eV for the minority spin, which add in squares. In these sums the two spins have 0.17 and 0.00 states per eV and atom. With one relaxation time, the current's spin polarisation is 100%, in favour of the majority spin.", "In this method it has few carriers, whose number rests on a slight overlap of the bands, so these figures are only rough.", "The remaining notes are on the crystal's structure and ground state.", "Another structure of this formula, one from Alexandria in space group P2_1/c, lies 45 meV per atom below the crystal.", "The crystal comes out as a metal with its U, which suits insulators: a U favours moments, and an order of charges or orbitals that would open a gap can be missed."]}, "run_times": {"this_property": ["r²SCAN+U single point with band energies, 3 runs (6 atoms, 1,152 k-points, spin-polarised): from 13 s (bands at 320 k-points) to 22 s (bands at 427 k-points) on 16 vCPUs (Intel Xeon), summing to 50 s.", "BoltzTraP2, band interpolation and Boltzmann transport, 2 runs (6 atoms, 3 bands): 5 s (173 irreducible k-points) and 5 s (427 irreducible k-points) on 4 vCPUs (Intel Xeon).", "Together these used 14 vCPU-minutes."]}}